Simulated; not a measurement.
{"material": "amorphous Sb₂₇Ga₉Ge₅Te₅₉", "family": "selector and phase-change alloys", "design": {"base": "Te", "second": "Ga", "second_percent": 9, "third": "Ge", "third_percent": 5, "fourth": "Sb", "fourth_percent": 27}, "nominal_atomic_percent": {"Ga": 9.0, "Ge": 5.0, "Sb": 27.0, "Te": 59.0}, "method": "One cell of this glass, which learned potentials quenched from the melt and DFT then relaxed. One cell's values scatter about the glass's. The melts were cooled under a load, which was chosen to bring six trial glasses near their measured densities. So fast a quench leaves more disorder than a real glass has, and the composition may really crystallise or unmix. VASP then calculated the cells in r²SCAN+rVV10 at one k-point, without spin. A cell counts as relaxed if no force is over 0.15 eV/Å. A learned potential proposes how the ions follow a strain or a field, and directions in which it slides are pinned. That can leave one cell's modulus a fifth too high. The moduli are Voigt's averages, an upper bound. Neighbours are counted within 0.4 Å of the sum of their covalent radii but not across four-membered rings, and their means are over the atoms. The mean bond length averages each kind of bond's median. The formation energy is from the elements' crystals and molecules, whose runs had their own cutoff and k-meshes, with no correction. The electrons' responses are plain r²SCAN's. The spectrum is of independent electrons on a finer mesh, with the empty bands raised by HSE06's shift. Tauc's line is fitted where α is 100,000 to 400,000 per cm. The index is at 1550 nm, from that spectrum alone. The index leaves out the defects' absorption, below the Tauc gap or under 0.25 eV in r²SCAN. A nearly gapless cell's index can be a fifth from the others'.", "check_against_measurements": {"summary": "Against measurements on chalcogenide films and glasses, this method's mean error, and its root-mean-square error in a change, were: density 3% low and 4% (32 cases, and 1 with no value); Young's modulus 14% low and 20% (32 cases); index 7% high and 11% (18 cases); dielectric constant κ 4% high and 24% (8 cases, and 2 with no value); Tauc gap 22% low and 29% (27 cases). Over amorphous materials of all sorts, they were 1% high and 2% for 50 bond lengths, and 1% high and 13% for 53 coordination numbers. Between like materials the Tauc gap did no better than predicting no change. There were too few cases to judge dielectric constant κ. No formation energy or thermal conductivity was compared.", "properties": {"density": {"bar": "met", "least_change_taken_as_resolved": "10%"}, "Young's modulus": {"bar": "missed, with an error in a change of 20%, against a bar of 13% and 44% for predicting no change", "least_change_taken_as_resolved": "22%"}, "refractive index": {"bar": "missed, with an error in a change of 11%, against a bar of 3.5% and 22% for predicting no change", "least_change_taken_as_resolved": "13%"}, "mean bond length": {"bar": "missed, with an error in a change of 2.7% among films, against a bar of 2% and 22% for predicting no change", "least_change_taken_as_resolved": "4%"}, "mean coordination number": {"bar": "missed, with an error in a change of 13% (15% among films), against a bar of 10% and 69% for predicting no change", "least_change_taken_as_resolved": "17%"}}, "failed": {"Tauc gap, between like materials": "an error in a change of 29%, against a bar of 9% and 24% for predicting no change"}}, "atoms_in_the_cell": {"Ga": 9, "Ge": 5, "Sb": 27, "Te": 59}, "density_g_per_cm3": 5.743, "youngs_modulus_gpa": 24.998, "mean_coordination": 2.86, "mean_bond_length_angstrom": 2.826, "formation_energy_ev_per_atom": -0.058, "refractive_index": 4.554, "tauc_gap_ev": 0.743, "bulk_modulus_gpa": 21.075, "shear_modulus_gpa": 9.598, "hse06_gap_between_levels_at_gamma_ev": 0.324, "failures": ["It gave no response to a field. Its gap in r²SCAN is under 0.25 eV, which is too narrow for a finite field."], "structure_from_the_learned_potential": {"cubic_cell_side_angstrom": 14.944, "positions_angstrom": {"Ga": [[5.616, 13.868, 13.293], [5.932, 0.179, 5.402], [3.143, 10.025, 2.67], [0.58, 7.1, 2.762], [7.183, 8.874, 1.24], [9.807, 5.938, 0.826], [0.163, 9.148, 14.813], [2.729, 9.836, 10.112], [8.394, 12.209, 0.376]], "Ge": [[5.329, 14.109, 8.883], [4.415, 12.402, 7.381], [5.536, 7.649, 10.191], [3.43, 5.221, 2.931], [11.692, 11.166, 0.138]], "Sb": [[6.614, 9.131, 5.06], [12.01, 0.85, 3.673], [14.239, 3.398, 11.107], [6.337, 4.902, 0.679], [2.9, 5.117, 11.266], [10.078, 12.583, 4.268], [12.467, 5.538, 3.481], [13.733, 14.766, 7.34], [3.312, 6.516, 7.35], [5.477, 0.542, 1.551], [7.999, 14.164, 8.568], [2.167, 13.063, 5.924], [10.952, 1.37, 10.2], [13.367, 10.41, 11.543], [10.497, 5.02, 8.204], [6.506, 4.774, 12.8], [2.789, 2.256, 5.959], [1.909, 12.442, 12.438], [9.263, 7.781, 8.119], [9.677, 12.69, 11.858], [13.327, 14.682, 13.172], [8.486, 3.864, 4.483], [14.019, 10.549, 4.143], [2.01, 2.047, 13.942], [1.728, 3.099, 9.572], [11.038, 6.406, 11.937], [11.435, 11.561, 7.923]], "Te": [[14.561, 0.9, 4.838], [0.647, 0.579, 11.721], [12.054, 5.621, 14.448], [1.271, 11.876, 2.861], [10.59, 10.154, 5.574], [8.678, 11.508, 9.282], [7.096, 11.634, 13.075], [14.553, 11.714, 14.329], [14.668, 8.053, 12.505], [1.182, 4.591, 7.26], [9.394, 10.229, 1.817], [8.774, 3.504, 1.022], [6.318, 7.232, 3.015], [6.993, 6.857, 6.645], [6.582, 12.72, 2.273], [13.403, 8.4, 1.783], [12.335, 13.637, 10.466], [12.537, 12.725, 2.851], [8.285, 3.427, 7.346], [9.557, 4.182, 10.725], [4.126, 14.299, 11.16], [7.124, 0.83, 14.219], [12.297, 9.09, 9.118], [10.747, 9.988, 12.768], [0.826, 4.523, 2.99], [0.912, 11.724, 9.888], [13.08, 2.527, 8.403], [3.482, 14.04, 14.939], [4.04, 3.212, 1.18], [8.124, 7.875, 10.664], [10.474, 13.679, 14.781], [2.386, 8.067, 1.03], [5.031, 5.141, 9.185], [11.292, 3.374, 5.014], [10.764, 14.489, 6.345], [0.73, 7.986, 5.306], [8.186, 7.382, 14.262], [13.184, 5.92, 10.139], [14.898, 0.68, 0.78], [11.702, 2.071, 12.855], [1.662, 0.079, 7.984], [5.123, 10.737, 0.938], [4.895, 10.164, 8.668], [12.816, 2.391, 1.31], [8.269, 0.396, 11.169], [9.93, 6.77, 3.341], [3.615, 14.906, 4.132], [0.747, 4.594, 13.519], [4.833, 7.074, 12.78], [7.82, 1.056, 3.837], [4.74, 4.225, 5.074], [13.097, 6.986, 5.846], [4.504, 2.858, 12.099], [1.63, 7.557, 9.451], [6.616, 12.645, 5.969], [3.416, 10.086, 12.64], [14.369, 11.723, 6.775], [5.207, 1.541, 7.609], [3.766, 9.584, 5.142]]}}, "structure_relaxed_by_dft": {"cubic_cell_side_angstrom": 15.058, "positions_angstrom": {"Ga": [[5.604, 13.993, 13.415], [5.875, 0.114, 5.417], [3.162, 10.104, 2.631], [0.544, 7.095, 2.801], [7.295, 8.874, 1.227], [10.064, 5.925, 1.004], [15.029, 9.328, 15.015], [2.654, 9.832, 10.065], [8.392, 12.263, 0.426]], "Ge": [[5.354, 14.371, 9.079], [4.481, 12.608, 7.641], [5.57, 7.71, 10.31], [3.437, 5.215, 2.882], [11.728, 11.305, 0.139]], "Sb": [[6.5, 9.308, 5.0], [12.112, 0.727, 3.436], [14.445, 3.225, 11.184], [6.659, 4.874, 0.634], [2.571, 5.308, 12.125], [10.187, 12.605, 4.063], [12.584, 5.481, 3.732], [13.74, 14.913, 7.238], [3.288, 6.534, 7.345], [5.441, 0.521, 1.641], [8.026, 14.364, 8.711], [2.281, 13.213, 6.177], [10.776, 1.817, 9.884], [13.332, 10.771, 11.475], [10.415, 5.288, 7.884], [6.741, 4.891, 12.837], [2.778, 2.42, 5.896], [1.887, 12.429, 12.545], [9.138, 7.994, 8.081], [9.595, 12.904, 11.987], [13.133, 14.793, 13.098], [8.649, 3.885, 4.163], [14.239, 10.611, 4.065], [2.048, 1.54, 14.178], [2.838, 3.382, 9.962], [12.026, 7.05, 12.624], [11.507, 11.646, 7.858]], "Te": [[14.606, 0.864, 4.775], [0.598, 0.284, 11.948], [12.497, 5.644, 15.045], [1.314, 11.97, 2.814], [10.53, 10.267, 5.571], [8.641, 11.724, 9.481], [7.067, 11.757, 13.202], [14.575, 11.894, 14.419], [14.662, 8.173, 12.639], [1.366, 4.432, 7.518], [9.488, 10.238, 1.812], [9.139, 3.441, 0.846], [6.266, 7.322, 2.99], [6.839, 7.073, 6.691], [6.588, 12.759, 2.325], [13.385, 8.488, 1.916], [12.314, 13.632, 10.603], [12.743, 12.773, 2.791], [8.227, 3.77, 7.027], [9.542, 4.365, 10.397], [4.099, 14.541, 11.323], [7.053, 0.858, 14.381], [12.347, 9.233, 9.16], [10.783, 10.206, 12.827], [0.823, 4.498, 2.954], [0.939, 11.857, 9.9], [13.221, 2.619, 8.398], [3.47, 13.885, 0.003], [4.22, 3.288, 1.116], [8.217, 7.715, 10.71], [10.456, 13.787, 15.027], [2.216, 8.162, 1.011], [5.039, 5.129, 9.184], [11.346, 3.191, 4.97], [10.792, 14.525, 6.151], [0.772, 8.021, 5.31], [8.518, 7.34, 14.473], [13.274, 5.663, 10.388], [0.537, 0.542, 1.294], [11.926, 2.302, 12.462], [1.523, 0.259, 7.967], [5.189, 10.744, 0.925], [4.889, 10.297, 8.771], [13.28, 2.038, 1.044], [8.35, 0.537, 11.352], [9.983, 6.662, 3.6], [3.601, 14.759, 4.154], [0.509, 4.13, 13.812], [5.182, 7.246, 12.973], [7.693, 0.924, 3.703], [4.769, 4.3, 5.031], [13.34, 6.864, 6.073], [4.495, 3.14, 12.497], [1.6, 7.549, 9.417], [6.69, 12.789, 6.214], [3.119, 9.864, 12.679], [14.25, 11.895, 6.734], [5.197, 1.584, 7.563], [3.684, 9.747, 5.149]]}}, "run_times": ["melt and quench on a learned NEP in LAMMPS, and an anneal on PET-MAD-S 1.6, 6 runs (100 atoms): 653 to 1,882 s each on 4 vCPUs (AMD EPYC, Intel Xeon).", "r²SCAN+rVV10 relaxation in VASP, 6 runs (100 atoms): 705 to 2,115 s each on 16 vCPUs (AMD EPYC, Intel Xeon).", "r²SCAN response to a field in VASP (100 atoms): 4,681 s on 16 vCPUs (AMD EPYC).", "r²SCAN+rVV10 elastic constants in VASP, 6 runs (100 atoms): 718 to 1,499 s each on 16 vCPUs (AMD EPYC, Intel Xeon).", "HSE06 levels in VASP, 4 runs (100 atoms): 208 to 290 s each on 16 vCPUs (AMD EPYC, Intel Xeon).", "r²SCAN optical spectrum in VASP, 4 runs (100 atoms): 445 to 686 s each on 16 vCPUs (AMD EPYC, Intel Xeon).", "r²SCAN response to a field in VASP, with no result, 3 runs: 78 to 6,171 s each on 16 vCPUs (Intel Xeon)."]}